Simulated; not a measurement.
{"formula": "BiHgOS", "space_group": "C2", "property": "band gap", "method": {"name": "HSE06, without phonons or spin–orbit coupling, but for the values that name the coupling", "program": "dft", "known_error": "In our tests on 56 compounds of Tl, Pb or Bi, HSE06 without spin–orbit coupling missed the measured gap by 0.5 eV on average, and was usually too wide."}, "notes": ["The change that spin–orbit coupling makes to the gap is from HSE06 made self-consistent with it.", "In our tests on 16 gaps under 4 eV, HSE06 with the coupling was 0.2 eV narrower than measured on average, and it can be 1 eV narrower in an ionic crystal.", "Coordinates of k are in the reciprocal axes of the conventional cell."], "values": {"band_gap_eV": 2.48, "gap_type": "indirect", "valence_top_at": "zone-boundary point k = (0.5, 0.5, −0.5)", "conduction_bottom_at": "zone-boundary point k = (0, 1, 0)", "least_direct_gap_eV": 2.53, "least_direct_gap_at": "zone-boundary point k = (0.5, 0.5, −0.5)", "band_gap_with_spin_orbit_eV": 2.28, "least_direct_gap_with_spin_orbit_eV": 2.46}, "structure": {"cell": {"a": 5.518, "b": 5.494, "c": 11.552, "beta": 99.07}, "sites": [["Bi", "4c", 0.202, 0, 0.889], ["Hg", "4c", 0.1162, 0.1003, 0.4102], ["O", "2a", 0, 0.2628, 0], ["O", "2a", 0, 0.7637, 0], ["S", "4c", 0.174, 0.5279, 0.7531]], "relaxed_in": "r²SCAN", "starting_structure": "a calculated one from the Open Quantum Materials Database"}, "ground_state": {"method": "r²SCAN", "program": "dft", "energy_above_hull_meV_per_atom": 11, "band_gap_eV": 2.02, "band_gap_with_spin_orbit_eV": 1.84, "magnetic_order": "none"}, "run_times": {"this_property": ["HSE06 single point with band energies, 2 runs (8 atoms): 14 s (30 k-points, bands at 4 k-points) and 34 s (75 k-points, bands at 7 k-points) on 16 vCPUs (Intel Xeon).", "HSE06+SOC single point with band energies (8 atoms, 30 k-points, bands at 4 k-points): 2.3 min on 16 vCPUs (Intel Xeon).", "Together these used 50 vCPU-minutes."]}}